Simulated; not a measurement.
{"material": "amorphous Zr₀.₉Mg₀.₁O₁.₉ on monolayer MoS₂", "family": "amorphous insulators on monolayer channels", "design": {"channel": "MoS2", "host": "Zr", "guest": "Mg", "share": 0.1, "nitrogen": 0}, "what": "one periodic stack of amorphous Zr₀.₉Mg₀.₁O₁.₉ and monolayer MoS₂, with two interfaces", "formula": "Mg4Mo12Zr35H8O78S24", "method": "A stack is periodic, with one perfect trigonal prismatic sheet of 12 formula units between the two faces of a film of the insulator. The film was melted and quenched alone by the learned potential PET-MAD, with every mass set to 25 u, and four hydrogens on each face, which extra anions balance (two H₂O in an oxide). Restraints kept it within 21 Å, the anions apart, and each hydrogen on an anion near its face. That potential, with D3's dispersion, laid the sheet on the film and set the stack's height. Then r²SCAN+rVV10 relaxed its atoms for up to about eight steps at Γ, and r²SCAN at one other k-point lined up the sheet and the film's middle by the potentials at their atoms. The insulator's edges are medians over 6 cells of the glass alone, which PET-MAD quenched and r²SCAN relaxed. They are from PBE0 with 1/ε∞ of exact exchange, in one snapshot of PET-MAD's zero-point and 300 K vibrations. The sheet is cut from the 2H crystal, as r²SCAN+rVV10 relaxes that. Its edges are the free sheet's in HSE06, each moved as spin–orbit coupling moves r²SCAN's. The code is our DFT code, but for the crystal, the spin–orbit shifts and the glass's ε∞, which are VASP's.", "check_against_measurements": {"summary": "This method failed its check, against 20 barriers for holes by photoemission on MoS₂ and WS₂ of one or more layers. A change of insulator was 1.31 eV off (root mean square), where 0.5 was allowed and predicting no change gives 1.28. The values were 1.0 eV off, and the worst, one each of TiO₂ and ZnO, 2.5 eV. Three changes of channel on silica were 0.95 eV off, against 0.57. Six conduction edges by internal photoemission were from 0.4 eV too low to 1.4 eV too high. These figures are from before hydrogen was tethered to the anions in the melt. The channel's gap, which the barrier for electrons subtracts, is unchecked, as are the density, the permittivity and the bonds.", "properties": {}}, "caveats": ["The barriers rest on the dipoles of the film's faces, which the potential and the assumed amount of hydrogen set, and the standard errors leave that out. The potential feels no long-range field, and nothing keeps a film unpolarised. So a stack's barriers are for the film's middle, between faces whose own can differ by 2 eV. An insulator that is grown on a sheet may meet it quite differently, and its screening of the sheet's gap isn't included.", "A stack has a gap if r²SCAN gives it over 0.3 eV at its one k-point. The others are averaged in, and the mean is unsound if they are the majority.", "By our own rule, a cell is partly crystallised if its cations' strongest Bragg peak is over half a perfect crystal's. Glassy ones have 0.15 to 0.4 of it, and some lie between.", "The hybrid's gaps of these glasses can miss those of real films by about 2 eV either way. Silica's is 9.9 eV against a measured 8.9 (Afanas'ev and Stesmans, 2000).", "The quick quench leaves defects in some films, such as molecules of water, or silicon with under four anions."], "against_photoemission": "This very pair wasn't compared. In the check's ZrO₂ on monolayer MoS₂, the barrier for holes is 1.51 eV below one group's measured value. In the check's ZrO₂ on multilayer MoS₂, the barrier for holes is 0.23 eV above one group's measured value. Those two groups' measurements conflict by about 1.7 eV, once the calculated change with thickness is allowed for. This design may miss by another amount.", "this_stack": {"electron_barrier_ev": 2.493, "hole_barrier_ev": 0.939, "r2scan_gap_at_one_k_point_ev": 2.048}, "mean_of_all_stacks": {"electron_barrier_ev": 2.022, "hole_barrier_ev": 1.409, "percent_with_a_gap": 100.0}, "partly_crystallised": false, "strongest_bragg_peak_of_the_cations": 0.242, "closest_pair_across_without_hydrogen": {"atoms": "S–O", "angstrom": 2.97}, "hydrogens_on_no_anion": 0, "oxygens_with_two_or_more_hydrogens": 0, "quench_ps": 14.4, "structure_from_learned_potential": {"lattice_angstrom": [[11.0, 0.0, 0.0], [-5.5, 9.526, 0.0], [0.0, 0.0, 24.438]], "sites_fractional": [["Mo", 0.1697, 0.675, 0.057], ["S", 0.8365, 0.3422, 0.9931], ["S", 0.8359, 0.342, 0.1203], ["Mo", 0.336, 0.0082, 0.0575], ["S", 0.0032, 0.675, 0.9931], ["S", 0.0028, 0.6752, 0.1202], ["Mo", 0.1692, 0.1761, 0.058], ["S", 0.8358, 0.8426, 0.9929], ["S", 0.835, 0.8444, 0.1183], ["Mo", 0.336, 0.5107, 0.0582], ["S", 0.0051, 0.1782, 0.9937], ["S", 0.0015, 0.1761, 0.1208], ["Mo", 0.5031, 0.8427, 0.0567], ["S", 0.1705, 0.509, 0.9936], ["S", 0.1684, 0.5095, 0.1212], ["Mo", 0.5027, 0.3421, 0.0584], ["S", 0.1696, 0.0086, 0.9943], ["S", 0.1683, 0.0078, 0.1211], ["Mo", 0.6678, 0.6753, 0.0566], ["S", 0.338, 0.3458, 0.9959], ["S", 0.3361, 0.3434, 0.122], ["Mo", 0.8361, 0.0115, 0.0561], ["S", 0.5011, 0.6749, 0.9934], ["S", 0.5038, 0.6778, 0.1208], ["Mo", 0.6693, 0.1753, 0.0567], ["S", 0.336, 0.8423, 0.9934], ["S", 0.3364, 0.8417, 0.1207], ["Mo", 0.8363, 0.5086, 0.0568], ["S", 0.5015, 0.1758, 0.994], ["S", 0.5036, 0.1748, 0.1212], ["Mo", 0.0027, 0.8416, 0.0566], ["S", 0.6673, 0.5071, 0.9941], ["S", 0.6707, 0.5106, 0.1209], ["Mo", 0.0036, 0.3429, 0.0571], ["S", 0.6689, 0.0095, 0.9927], ["S", 0.6699, 0.0098, 0.12], ["O", 0.157, 0.4474, 0.6486], ["Mg", 0.4203, 0.21, 0.5727], ["O", 0.7023, 0.3216, 0.8113], ["O", 0.3606, 0.2494, 0.3886], ["Zr", 0.9666, 0.4458, 0.6083], ["Zr", 0.4536, 0.7103, 0.3222], ["Zr", 0.53, 0.494, 0.6845], ["Zr", 0.5307, 0.3312, 0.7966], ["O", 0.3327, 0.5081, 0.5026], ["O", 0.0419, 0.1545, 0.6464], ["O", 0.1679, 0.3083, 0.3313], ["O", 0.1335, 0.9819, 0.3199], ["O", 0.5938, 0.1873, 0.5583], ["Zr", 0.6415, 0.9097, 0.7349], ["O", 0.4648, 0.5457, 0.2972], ["Zr", 0.5119, 0.1455, 0.3727], ["O", 0.6813, 0.9915, 0.5706], ["O", 0.4134, 0.0891, 0.6418], ["Zr", 0.1129, 0.0252, 0.5091], ["Zr", 0.2591, 0.4128, 0.5834], ["O", 0.8939, 0.9555, 0.3384], ["O", 0.4967, 0.2968, 0.7167], ["O", 0.0471, 0.3298, 0.5527], ["O", 0.9078, 0.7858, 0.2317], ["Zr", 0.5426, 0.7144, 0.4551], ["Zr", 0.7264, 0.9861, 0.3658], ["O", 0.1846, 0.3034, 0.794], ["O", 0.2582, 0.2469, 0.5429], ["O", 0.4155, 0.7904, 0.4809], ["O", 0.3356, 0.3412, 0.6463], ["O", 0.8302, 0.909, 0.6232], ["O", 0.9816, 0.1257, 0.8664], ["O", 0.6777, 0.7683, 0.8222], ["Zr", 0.837, 0.7142, 0.797], ["Zr", 0.1366, 0.4594, 0.8066], ["O", 0.1443, 0.1042, 0.7311], ["O", 0.9521, 0.3668, 0.8442], ["Zr", 0.224, 0.6199, 0.4813], ["O", 0.8473, 0.9652, 0.7412], ["Zr", 0.5612, 0.0058, 0.5042], ["Zr", 0.3091, 0.07, 0.7133], ["Zr", 0.8409, 0.5058, 0.374], ["O", 0.0356, 0.8343, 0.5437], ["O", 0.6622, 0.9432, 0.4464], ["O", 0.2536, 0.1925, 0.8935], ["O", 0.635, 0.5721, 0.6173], ["Mg", 0.9676, 0.6481, 0.513], ["O", 0.9289, 0.1541, 0.3944], ["O", 0.14, 0.9311, 0.6538], ["O", 0.8493, 0.5332, 0.4531], ["O", 0.7147, 0.045, 0.809], ["O", 0.6658, 0.1103, 0.7123], ["O", 0.2357, 0.6195, 0.2931], ["O", 0.4711, 0.4374, 0.8523], ["O", 0.0815, 0.4383, 0.4389], ["O", 0.5347, 0.8759, 0.6607], ["O", 0.6751, 0.1345, 0.354], ["O", 0.781, 0.2134, 0.4856], ["O", 0.3591, 0.498, 0.7307], ["O", 0.3473, 0.1485, 0.7999], ["O", 0.9496, 0.4312, 0.3379], ["O", 0.5157, 0.1236, 0.454], ["Zr", 0.0789, 0.7059, 0.7213], ["O", 0.7314, 0.5835, 0.3289], ["O", 0.8413, 0.464, 0.5524], ["O", 0.502, 0.5173, 0.4206], ["O", 0.2427, 0.8942, 0.7494], ["O", 0.1785, 0.5969, 0.746], ["O", 0.4956, 0.2604, 0.2993], ["O", 0.1334, 0.7249, 0.4492], ["O", 0.992, 0.3094, 0.7397], ["O", 0.641, 0.7272, 0.5224], ["Zr", 0.1463, 0.1123, 0.8235], ["O", 0.2854, 0.034, 0.5371], ["O", 0.1061, 0.9718, 0.428], ["Zr", 0.5158, 0.4367, 0.3468], ["Zr", 0.1714, 0.8554, 0.3884], ["Zr", 0.6944, 0.3433, 0.4944], ["O", 0.594, 0.8938, 0.2976], ["Zr", 0.1358, 0.4602, 0.3555], ["Mg", 0.8634, 0.4777, 0.8522], ["Zr", 0.8915, 0.1134, 0.5902], ["O", 0.9779, 0.9073, 0.8263], ["O", 0.5978, 0.709, 0.6956], ["Zr", 0.2254, 0.8634, 0.5897], ["Zr", 0.6262, 0.7494, 0.6031], ["O", 0.3194, 0.6253, 0.3921], ["Zr", 0.0988, 0.1292, 0.3713], ["O", 0.9159, 0.7595, 0.7197], ["O", 0.9606, 0.6219, 0.7953], ["O", 0.7797, 0.5888, 0.8707], ["O", 0.3128, 0.5687, 0.8485], ["O", 0.2354, 0.7498, 0.6571], ["Zr", 0.9695, 0.9464, 0.6831], ["Zr", 0.3662, 0.3481, 0.4658], ["O", 0.4537, 0.7669, 0.7644], ["Zr", 0.8872, 0.7858, 0.3087], ["Zr", 0.1617, 0.3021, 0.7059], ["Zr", 0.5893, 0.0745, 0.6278], ["Zr", 0.4805, 0.6135, 0.804], ["Mg", 0.8265, 0.9637, 0.8338], ["O", 0.9989, 0.7114, 0.3474], ["O", 0.8207, 0.2371, 0.6233], ["Zr", 0.8005, 0.227, 0.7749], ["O", 0.3607, 0.941, 0.3603], ["O", 0.6424, 0.3603, 0.3951], ["O", 0.4237, 0.9146, 0.5709], ["O", 0.6181, 0.7622, 0.3764], ["O", 0.9476, 0.0661, 0.518], ["Zr", 0.969, 0.2383, 0.4704], ["Zr", 0.3518, 0.6722, 0.6867], ["O", 0.1512, 0.2173, 0.4485], ["O", 0.5196, 0.3545, 0.5109], ["O", 0.4078, 0.6147, 0.6115], ["O", 0.6242, 0.538, 0.7665], ["O", 0.1326, 0.6361, 0.5526], ["O", 0.952, 0.5515, 0.6673], ["H", 0.5473, 0.2694, 0.2663], ["H", 0.197, 0.607, 0.2569], ["H", 0.2017, 0.0127, 0.2909], ["H", 0.8923, 0.8132, 0.1958], ["H", 0.3891, 0.3742, 0.8744], ["H", 0.9779, 0.2109, 0.8716], ["H", 0.1939, 0.2019, 0.9199], ["H", 0.7021, 0.574, 0.8932]]}, "structure_after_r2scan": {"lattice_angstrom": [[11.0, 0.0, 0.0], [-5.5, 9.526, 0.0], [0.0, 0.0, 24.438]], "sites_fractional": [["Mo", 0.1396, 0.7176, 0.0606], ["S", 0.8067, 0.3846, 0.9962], ["S", 0.8061, 0.3842, 0.1242], ["Mo", 0.3063, 0.0506, 0.061], ["S", 0.9732, 0.7178, 0.9965], ["S", 0.9729, 0.7163, 0.1246], ["Mo", 0.1393, 0.2172, 0.0609], ["S", 0.8063, 0.8839, 0.9966], ["S", 0.8054, 0.8851, 0.124], ["Mo", 0.3064, 0.5511, 0.0608], ["S", 0.9736, 0.2183, 0.9966], ["S", 0.9725, 0.2176, 0.1245], ["Mo", 0.4732, 0.8842, 0.0605], ["S", 0.14, 0.5511, 0.9966], ["S", 0.1395, 0.551, 0.1246], ["Mo", 0.4729, 0.384, 0.0607], ["S", 0.138, 0.0482, 0.998], ["S", 0.1391, 0.0502, 0.125], ["Mo", 0.639, 0.7172, 0.0606], ["S", 0.3064, 0.385, 0.9972], ["S", 0.3063, 0.3841, 0.1248], ["Mo", 0.8064, 0.0516, 0.0602], ["S", 0.4726, 0.7172, 0.9966], ["S", 0.473, 0.7177, 0.1247], ["Mo", 0.6395, 0.2174, 0.0603], ["S", 0.3063, 0.8845, 0.9967], ["S", 0.3066, 0.8838, 0.1246], ["Mo", 0.8064, 0.5511, 0.0604], ["S", 0.4723, 0.217, 0.9967], ["S", 0.4735, 0.2176, 0.1246], ["Mo", 0.9722, 0.883, 0.0611], ["S", 0.639, 0.5507, 0.9967], ["S", 0.6398, 0.5509, 0.1245], ["Mo", 0.9732, 0.3844, 0.0605], ["S", 0.6395, 0.0509, 0.9962], ["S", 0.6398, 0.0512, 0.1243], ["O", 0.1651, 0.4377, 0.6476], ["Mg", 0.433, 0.1962, 0.5707], ["O", 0.7078, 0.3078, 0.8099], ["O", 0.3678, 0.2253, 0.392], ["Zr", 0.9727, 0.4306, 0.6066], ["Zr", 0.469, 0.7038, 0.3191], ["Zr", 0.5361, 0.4828, 0.684], ["Zr", 0.5368, 0.319, 0.7964], ["O", 0.3432, 0.4967, 0.5015], ["O", 0.0472, 0.1429, 0.6464], ["O", 0.2082, 0.3117, 0.3347], ["O", 0.1804, 0.0028, 0.3183], ["O", 0.6052, 0.1712, 0.5562], ["Zr", 0.6489, 0.8971, 0.734], ["O", 0.4798, 0.5421, 0.2962], ["Zr", 0.5135, 0.119, 0.3733], ["O", 0.6906, 0.9751, 0.5703], ["O", 0.4247, 0.0796, 0.6409], ["Zr", 0.1229, 0.011, 0.5065], ["Zr", 0.2685, 0.403, 0.5823], ["O", 0.9218, 0.9505, 0.341], ["O", 0.5013, 0.2859, 0.7164], ["O", 0.0561, 0.3179, 0.5519], ["O", 0.843, 0.7633, 0.2371], ["Zr", 0.5579, 0.6983, 0.451], ["Zr", 0.7552, 0.9876, 0.3657], ["O", 0.1934, 0.2928, 0.7932], ["O", 0.2707, 0.2376, 0.5435], ["O", 0.4345, 0.7781, 0.48], ["O", 0.3411, 0.3313, 0.6469], ["O", 0.8411, 0.8952, 0.6211], ["O", 0.9902, 0.1157, 0.8668], ["O", 0.6856, 0.7569, 0.8222], ["Zr", 0.8439, 0.7037, 0.796], ["Zr", 0.1425, 0.4472, 0.8059], ["O", 0.1515, 0.0929, 0.7309], ["O", 0.9593, 0.3552, 0.8445], ["Zr", 0.2398, 0.6178, 0.4787], ["O", 0.8541, 0.9514, 0.7403], ["Zr", 0.5739, 0.9886, 0.5038], ["Zr", 0.3167, 0.0593, 0.7119], ["Zr", 0.8434, 0.4893, 0.3703], ["O", 0.0461, 0.8193, 0.5401], ["O", 0.6735, 0.9257, 0.4416], ["O", 0.2664, 0.1926, 0.8932], ["O", 0.643, 0.5596, 0.6166], ["Mg", 0.9745, 0.6323, 0.5089], ["O", 0.952, 0.1631, 0.3898], ["O", 0.1493, 0.9245, 0.6508], ["O", 0.8545, 0.5167, 0.4498], ["O", 0.7214, 0.0318, 0.8079], ["O", 0.6735, 0.0987, 0.7111], ["O", 0.254, 0.6147, 0.2927], ["O", 0.4819, 0.4287, 0.8524], ["O", 0.1039, 0.4309, 0.4384], ["O", 0.5399, 0.863, 0.6599], ["O", 0.678, 0.113, 0.3492], ["O", 0.7941, 0.1958, 0.4837], ["O", 0.3675, 0.4886, 0.7306], ["O", 0.3541, 0.1358, 0.7994], ["O", 0.9755, 0.4375, 0.337], ["O", 0.5252, 0.1021, 0.454], ["Zr", 0.0843, 0.6913, 0.72], ["O", 0.7101, 0.5278, 0.3229], ["O", 0.8531, 0.4478, 0.5487], ["O", 0.5098, 0.4986, 0.4177], ["O", 0.2488, 0.8815, 0.7465], ["O", 0.1861, 0.586, 0.7453], ["O", 0.4825, 0.2248, 0.2996], ["O", 0.1428, 0.7057, 0.438], ["O", 0.9993, 0.2977, 0.7395], ["O", 0.6485, 0.7117, 0.5201], ["Zr", 0.1554, 0.1028, 0.8233], ["O", 0.2946, 0.0223, 0.5357], ["O", 0.1195, 0.9574, 0.426], ["Zr", 0.5035, 0.4053, 0.3441], ["Zr", 0.1628, 0.8376, 0.3779], ["Zr", 0.7026, 0.3243, 0.49], ["O", 0.6366, 0.8758, 0.2963], ["Zr", 0.1562, 0.4531, 0.3564], ["Mg", 0.8679, 0.4649, 0.8501], ["Zr", 0.9007, 0.0997, 0.5883], ["O", 0.9864, 0.8971, 0.8255], ["O", 0.6083, 0.6994, 0.6947], ["Zr", 0.2328, 0.8507, 0.5877], ["Zr", 0.6359, 0.7367, 0.6016], ["O", 0.35, 0.6203, 0.3906], ["Zr", 0.1206, 0.1195, 0.3699], ["O", 0.926, 0.7494, 0.7191], ["O", 0.967, 0.61, 0.7944], ["O", 0.7858, 0.5767, 0.8703], ["O", 0.319, 0.5551, 0.8476], ["O", 0.2398, 0.7358, 0.655], ["Zr", 0.9787, 0.9358, 0.6822], ["Zr", 0.3762, 0.3352, 0.4668], ["O", 0.4609, 0.7547, 0.7632], ["Zr", 0.8109, 0.748, 0.3158], ["Zr", 0.1702, 0.2917, 0.705], ["Zr", 0.5977, 0.0612, 0.6269], ["Zr", 0.4882, 0.6024, 0.8037], ["Mg", 0.8348, 0.9531, 0.8333], ["O", 0.9622, 0.7075, 0.3477], ["O", 0.8297, 0.2235, 0.622], ["Zr", 0.8064, 0.2137, 0.7737], ["O", 0.3622, 0.915, 0.3585], ["O", 0.6493, 0.3336, 0.3956], ["O", 0.4316, 0.9015, 0.5692], ["O", 0.6605, 0.7471, 0.3731], ["O", 0.9584, 0.0541, 0.5162], ["Zr", 0.9862, 0.23, 0.4692], ["Zr", 0.3579, 0.6608, 0.6857], ["O", 0.1622, 0.2018, 0.4494], ["O", 0.5322, 0.3405, 0.5095], ["O", 0.4177, 0.6031, 0.6114], ["O", 0.6313, 0.5273, 0.7655], ["O", 0.1453, 0.6306, 0.5481], ["O", 0.9586, 0.5376, 0.6656], ["H", 0.5414, 0.2387, 0.2682], ["H", 0.2097, 0.5998, 0.2575], ["H", 0.2697, 0.0565, 0.2999], ["H", 0.8696, 0.8404, 0.2125], ["H", 0.3986, 0.3635, 0.874], ["H", 0.9831, 0.1991, 0.8725], ["H", 0.2076, 0.2095, 0.9176], ["H", 0.7001, 0.5558, 0.8886]]}, "definitions": "The barrier for holes is the channel's valence edge less the insulator's, and that for electrons is the insulator's conduction edge less the channel's. By our own rule, the glass's valence edge passes over one filled level for every 20 anions, which in oxides usually puts it 0.2 to 0.7 eV under the highest, and with nitrogen can put it further. Its conduction edge passes over up to as many empty levels that are spread over fewer than ten atoms.", "run_times": ["r²SCAN and HSE06 on the channel in our DFT code, 2 runs (3 to 12 atoms): 8 to 30 s each on 16 vCPUs (AMD EPYC, Intel Xeon).", "melt, quench and vibrations of the glass with PET-MAD, 6 runs (104 atoms): 2,527 to 2,628 s each on 4 vCPUs (AMD EPYC).", "r²SCAN relaxation of the glass in our DFT code, 6 runs (104 atoms): 164 to 568 s each on 16 vCPUs (AMD EPYC).", "levels of the glass in our DFT code, once with HSE06 and twice with dielectric-dependent PBE0, 6 runs (104 atoms): 197 to 679 s each on 16 vCPUs (AMD EPYC, Intel Xeon).", "melt and quench of the film with PET-MAD, 16 runs (125 atoms): 1,475 to 3,517 s each on 4 vCPUs (AMD EPYC).", "relaxation of the sheet on the film with PET-MAD and D3, 16 runs (161 atoms): 392 to 826 s each on 4 vCPUs (AMD EPYC).", "r²SCAN+rVV10 relaxation of the stack in our DFT code, 16 runs (161 atoms): 52 to 155 s each on 16 vCPUs (AMD EPYC, Intel Xeon)."]}